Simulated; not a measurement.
{"formula": "Mg2SnBi", "space_group": "P1", "property": "band gap", "method": {"name": "HSE06, without phonons or spin–orbit coupling, but for the values that name the coupling", "program": "dft", "known_error": "In our tests HSE06 closed several narrow gaps, of up to 0.3 eV, and an optical one of 0.75 eV. A zero can also be false where the real crystal has a lower symmetry."}, "structure": {"cell": {"a": 4.613, "b": 5.481, "c": 9.361, "alpha": 83.04, "beta": 77.5, "gamma": 82.68}, "sites": [["Mg", "1a", 0, 0, 0], ["Mg", "1a", 0.1602, 0.4349, 0.1949], ["Mg", "1a", 0.351, 0.4854, 0.7923], ["Mg", "1a", 0.7058, 0.7362, 0.4553], ["Sn", "1a", 0.3484, 0.0064, 0.6932], ["Sn", "1a", 0.8993, 0.2218, 0.5286], ["Bi", "1a", 0.2682, 0.9136, 0.272], ["Bi", "1a", 0.7478, 0.5288, 0.9941]], "relaxed_in": "r²SCAN+rVV10", "starting_structure": "a calculated one from the Alexandria database"}, "values": {"band_gap_eV": 0.0, "band_gap_with_spin_orbit_eV": 0.0}, "ground_state": {"method": "r²SCAN+rVV10", "program": "dft", "energy_above_hull_meV_per_atom": 93, "band_gap_eV": 0.0, "band_gap_with_spin_orbit_eV": 0.0, "magnetic_order": "none"}, "notes_on_the_results": {"notes": ["The valence and conduction bands overlap, by at least 0.34 eV.", "When HSE06 is made self-consistent with spin–orbit coupling, any gap is still under 0.05 eV."]}, "run_times": {"this_property": ["HSE06 single point with band energies (8 atoms, 72 k-points, bands at 6 k-points): 52 s on 16 vCPUs (Intel Xeon).", "HSE06+SOC single point with band energies (8 atoms, 72 k-points, bands at 1 k-point): 3.8 min on 32 vCPUs (Intel Xeon).", "Together these used 2.3 vCPU-hours."]}}